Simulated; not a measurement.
{"material": "amorphous Si₄₅B₃₀Ge₂₅ oxide", "family": "silicate glasses and oxynitrides", "design": {"base": "Si", "second": "Ge", "second_percent": 25, "third": "B", "third_percent": 30, "fourth": null, "fourth_percent": 0, "nitrogen": 0}, "nominal_atomic_percent": {"B": 10.53, "Ge": 8.77, "O": 64.91, "Si": 15.79}, "method": "One cell of this glass, which learned potentials quenched from the melt and DFT then relaxed. One cell's values scatter about the glass's. Springs kept the hot anions from pairing. So fast a quench leaves more disorder than a real glass has, and the composition may really crystallise or unmix. VASP then calculated the cells in r²SCAN+rVV10 at one k-point, without spin. A cell counts as relaxed if no force is over 0.15 eV/Å. A learned potential proposes how the ions follow a strain or a field, and directions in which it slides are pinned. That can leave one cell's modulus a fifth too high. The moduli are Voigt's averages, an upper bound. Neighbours are counted within 1.32 times the cation's usual distance to its three nearest anions, and their means are over the cations. The mean bond length averages each kind of bond's median. The formation energy is from the elements' crystals and molecules, whose runs had their own cutoff and k-meshes, with no correction. The electrons' responses are plain r²SCAN's. The spectrum is of independent electrons on a finer mesh, with the empty bands raised by HSE06's shift. Tauc's line is fitted where α is 30,000 to 100,000 per cm, and no gap is given where it ends well below the cells' lowest transitions. The index is at 633 nm, from ε∞ in a finite field, with that spectrum's dispersion.", "check_against_measurements": {"summary": "Against measurements on dense films and bulk glasses of oxides and oxynitrides, this method's mean error, and its root-mean-square error in a change, were: density 1% low and 5% (45 cases); Young's modulus 18% low and 21% (29 cases); index 1% high and 3% (34 cases); dielectric constant κ 3% low and 37% (76 cases); Tauc gap 13% low and 23% (31 cases, and 1 with no value). Over amorphous materials of all sorts, they were 1% high and 2% for 50 bond lengths, and 1% high and 13% for 53 coordination numbers. No formation energy or thermal conductivity was compared.", "properties": {"density": {"bar": "met", "least_change_taken_as_resolved": "12%"}, "Young's modulus": {"bar": "missed, with an error in a change of 21% (23% among films), against a bar of 11% and 64% for predicting no change", "least_change_taken_as_resolved": "26%"}, "refractive index": {"bar": "missed, with an error in a change of 4.1% among films, against a bar of 3.5% and 19% for predicting no change", "least_change_taken_as_resolved": "7%"}, "dielectric constant κ": {"bar": "missed, with an error in a change of 37% (45% among films), against a bar of 15% and 90% for predicting no change", "least_change_taken_as_resolved": "57%"}, "Tauc gap": {"bar": "missed, with an error in a change of 23%, against a bar of 9% and 39% for predicting no change", "least_change_taken_as_resolved": "26%"}, "mean bond length": {"bar": "missed, with an error in a change of 2.7% among films, against a bar of 2% and 22% for predicting no change", "least_change_taken_as_resolved": "4%"}, "mean coordination number": {"bar": "missed, with an error in a change of 13% (15% among films), against a bar of 10% and 69% for predicting no change", "least_change_taken_as_resolved": "17%"}}}, "atoms_in_the_cell": {"B": 10, "Ge": 9, "O": 65, "Si": 16}, "density_g_per_cm3": 2.516, "youngs_modulus_gpa": 48.458, "mean_coordination": 3.714, "mean_bond_length_angstrom": 1.595, "formation_energy_ev_per_atom": -2.527, "bulk_modulus_gpa": 32.238, "shear_modulus_gpa": 19.391, "failures": [], "structure_from_the_learned_potential": {"cubic_cell_side_angstrom": 11.429, "positions_angstrom": {"B": [[2.39, 5.026, 3.245], [6.21, 7.638, 3.705], [8.388, 1.331, 10.58], [7.01, 6.455, 10.842], [4.602, 9.043, 4.897], [1.05, 5.9, 7.037], [2.29, 3.763, 7.042], [4.504, 0.904, 9.982], [0.345, 7.828, 0.514], [9.842, 5.457, 3.841]], "Ge": [[10.116, 3.264, 1.961], [1.835, 8.36, 5.706], [8.807, 4.487, 6.239], [4.062, 9.726, 1.181], [3.139, 0.492, 3.213], [8.766, 4.21, 10.668], [1.667, 1.248, 5.922], [9.599, 10.639, 9.511], [5.098, 5.22, 2.872]], "O": [[6.342, 6.46, 3.001], [7.834, 10.391, 5.759], [5.267, 3.987, 4.075], [1.201, 5.605, 3.504], [5.503, 3.028, 7.857], [7.291, 3.677, 6.138], [7.204, 8.593, 3.744], [5.259, 11.202, 9.686], [4.647, 3.89, 10.19], [4.516, 1.534, 3.073], [11.408, 6.249, 7.801], [8.337, 10.426, 8.323], [9.998, 3.225, 6.455], [10.133, 4.715, 9.679], [11.14, 10.349, 8.836], [7.399, 5.24, 10.364], [5.429, 10.152, 4.782], [10.05, 4.146, 3.463], [2.407, 3.671, 3.033], [5.171, 4.367, 1.334], [1.958, 1.221, 2.158], [3.732, 1.628, 9.148], [1.258, 4.58, 6.727], [8.957, 1.587, 4.651], [5.033, 7.837, 4.391], [0.308, 3.073, 1.385], [4.868, 1.301, 11.281], [0.834, 9.461, 6.598], [7.291, 1.18, 7.271], [2.588, 2.678, 6.263], [9.31, 9.52, 10.793], [7.611, 11.192, 3.303], [2.923, 10.188, 11.366], [9.078, 5.641, 4.959], [7.892, 7.381, 11.32], [0.143, 1.591, 5.14], [3.36, 5.744, 0.103], [9.765, 0.545, 6.798], [3.484, 5.832, 3.166], [0.975, 8.443, 10.895], [6.972, 2.287, 3.115], [3.413, 9.1, 5.559], [8.817, 5.556, 7.6], [5.69, 6.754, 10.784], [10.373, 6.58, 3.256], [8.053, 2.636, 10.455], [1.389, 0.461, 7.442], [9.576, 0.86, 10.104], [3.48, 10.283, 2.711], [2.579, 0.261, 4.834], [0.97, 8.167, 4.206], [2.789, 3.225, 0.524], [9.251, 4.325, 0.898], [7.505, 0.43, 11.14], [3.455, 7.932, 10.098], [9.306, 1.691, 2.095], [5.628, 1.829, 5.427], [4.228, 7.992, 1.197], [1.924, 6.811, 6.512], [0.968, 7.597, 1.708], [5.68, 10.341, 0.857], [9.627, 7.327, 9.323], [2.171, 9.791, 8.87], [3.046, 4.03, 8.145], [10.479, 7.425, 0.401]], "Si": [[0.507, 7.025, 3.162], [5.952, 0.049, 11.182], [10.1, 1.76, 5.769], [4.003, 4.246, 0.19], [5.567, 2.411, 3.917], [8.267, 11.342, 6.996], [1.853, 2.791, 1.773], [10.029, 5.943, 8.596], [6.433, 2.427, 6.701], [9.326, 7.908, 10.803], [8.222, 1.284, 3.255], [4.227, 3.153, 8.824], [7.029, 10.099, 4.383], [4.201, 7.095, 11.253], [2.346, 9.093, 10.298], [1.011, 10.386, 7.912]]}}, "structure_relaxed_by_dft": {"cubic_cell_side_angstrom": 11.41, "positions_angstrom": {"B": [[2.39, 5.008, 3.243], [6.206, 7.62, 3.694], [8.371, 1.345, 10.553], [6.994, 6.454, 10.827], [4.587, 9.039, 4.866], [1.046, 5.917, 7.028], [2.285, 3.774, 7.024], [4.472, 0.899, 9.988], [0.353, 7.806, 0.514], [9.822, 5.435, 3.835]], "Ge": [[10.107, 3.253, 1.958], [1.826, 8.367, 5.688], [8.781, 4.475, 6.24], [4.058, 9.69, 1.183], [3.142, 0.481, 3.209], [8.756, 4.215, 10.648], [1.667, 1.258, 5.91], [9.585, 10.626, 9.511], [5.098, 5.204, 2.867]], "O": [[6.348, 6.436, 2.999], [7.811, 10.37, 5.754], [5.249, 3.967, 4.071], [1.204, 5.592, 3.521], [5.464, 2.976, 7.83], [7.262, 3.671, 6.138], [7.203, 8.574, 3.741], [5.251, 11.187, 9.677], [4.661, 3.868, 10.168], [4.528, 1.51, 3.044], [11.381, 6.264, 7.791], [8.323, 10.396, 8.324], [9.968, 3.208, 6.476], [10.128, 4.734, 9.674], [11.122, 10.331, 8.831], [7.386, 5.238, 10.352], [5.415, 10.149, 4.741], [10.028, 4.118, 3.468], [2.404, 3.649, 3.032], [5.18, 4.358, 1.324], [1.956, 1.204, 2.152], [3.686, 1.625, 9.165], [1.259, 4.599, 6.711], [8.94, 1.598, 4.64], [5.014, 7.831, 4.355], [0.317, 3.077, 1.369], [4.841, 1.284, 11.298], [0.83, 9.479, 6.576], [7.294, 1.174, 7.271], [2.59, 2.687, 6.244], [9.296, 9.522, 10.808], [7.603, 11.176, 3.293], [2.922, 10.17, 11.349], [9.061, 5.625, 4.958], [7.873, 7.375, 11.326], [0.145, 1.6, 5.124], [3.356, 5.719, 0.088], [9.759, 0.526, 6.78], [3.482, 5.816, 3.148], [0.975, 8.426, 10.871], [6.976, 2.295, 3.085], [3.4, 9.103, 5.535], [8.794, 5.551, 7.596], [5.677, 6.756, 10.744], [10.353, 6.553, 3.236], [8.032, 2.65, 10.41], [1.379, 0.489, 7.44], [9.563, 0.873, 10.084], [3.468, 10.244, 2.715], [2.582, 0.263, 4.833], [0.936, 8.154, 4.207], [2.798, 3.207, 0.52], [9.234, 4.317, 0.902], [7.486, 0.451, 11.126], [3.444, 7.918, 10.069], [9.309, 1.671, 2.077], [5.645, 1.793, 5.395], [4.214, 7.957, 1.193], [1.927, 6.832, 6.518], [0.983, 7.566, 1.703], [5.677, 10.309, 0.865], [9.589, 7.337, 9.317], [2.172, 9.792, 8.85], [3.035, 4.028, 8.139], [10.463, 7.409, 0.405]], "Si": [[0.504, 7.003, 3.156], [5.942, 0.047, 11.176], [10.081, 1.755, 5.762], [4.011, 4.227, 0.184], [5.571, 2.396, 3.893], [8.258, 11.309, 6.991], [1.858, 2.776, 1.765], [10.005, 5.958, 8.585], [6.419, 2.4, 6.683], [9.303, 7.909, 10.807], [8.219, 1.282, 3.237], [4.207, 3.136, 8.81], [7.02, 10.085, 4.368], [4.19, 7.074, 11.22], [2.34, 9.082, 10.274], [1.008, 10.39, 7.899]]}}, "run_times": ["melt and quench on the learned potential PET-MAD-S 1.6 (with VASP's single points, to correct its pressure), 6 runs (97 to 102 atoms): 5,561 to 10,112 s each on 4 vCPUs (AMD EPYC, Intel Xeon).", "r²SCAN+rVV10 relaxation in VASP, 6 runs (97 to 102 atoms): 542 to 1,590 s each on 16 vCPUs (AMD EPYC).", "r²SCAN response to a field in VASP, 4 runs (97 to 102 atoms): 1,393 to 2,199 s each on 16 vCPUs (AMD EPYC, Intel Xeon).", "r²SCAN response to a field in VASP (again, by damped steps, as the Born charges had missed their sum rule), 3 runs (97 to 100 atoms): 1,505 to 3,624 s each on 16 vCPUs (AMD EPYC, Intel Xeon).", "r²SCAN+rVV10 force constants in VASP, 4 runs (97 to 102 atoms): 1,183 to 2,213 s each on 16 vCPUs (AMD EPYC).", "r²SCAN+rVV10 elastic constants in VASP, 6 runs (97 to 102 atoms): 1,456 to 2,553 s each on 16 vCPUs (AMD EPYC, Intel Xeon).", "HSE06 levels in VASP, 4 runs (97 to 102 atoms): 198 to 438 s each on 16 vCPUs (AMD EPYC).", "r²SCAN optical spectrum in VASP, 4 runs (97 to 102 atoms): 555 to 1,116 s each on 16 vCPUs (AMD EPYC, Intel Xeon)."]}